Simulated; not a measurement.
{"material": "amorphous Y₀.₈Zr₀.₂O₁.₆ on 4H-SiC", "family": "amorphous insulators on GaN and silicon carbide", "design": {"channel": "4H-SiC", "host": "Y", "guest": "Zr", "share": 0.2, "nitrogen": 0}, "what": "one periodic stack of amorphous Y₀.₈Zr₀.₂O₁.₆ and 4H-SiC(0001), with two interfaces", "formula": "Y28Zr7C120H24O68Si120", "method": "Quenched from the melt with the learned potential PET-MAD, and partly relaxed in r²SCAN with the channel's inner planes held. The barriers use this stack's line-up, HSE06 edges for the channel, and dielectric-dependent PBE0 edges for the vibrating glass. The channel is two mirrored halves, whose backs are capped with hydrogen and face each other across a gap.", "check_against_measurements": {"summary": "Barriers for holes were compared with 18 photoemission values from three groups, mostly of simple oxides on GaN. A change of insulator within one group's values was 0.63 eV off, against 1.03 eV for predicting no change, but among the metal oxides alone it was hardly better than predicting no change. Barriers for electrons failed the same check (1.6 eV off, no better than no change), and oxynitrides, the interface's own dipole and the other properties are unchecked.", "properties": {"barrier for holes": {"bar": "missed, with an error in a change of 0.63 eV, where 0.5 was allowed and predicting no change gives 1.03", "least_change_taken_as_resolved": "0.65 eV"}}, "failed": {"barrier for electrons": "an error in a change of 1.63 eV, against a bar of 0.50 and 1.60 for predicting no change"}}, "known_limit": "Against 12 measured cases on GaN and SiC, ten of this method's conduction edges were within about 0.8 eV, as often high as low. MgO's was about 3 eV too low, and that of an oxide of Al and Ti 1.5 eV too high. So a change in the barrier for electrons between insulators was no better than predicting none.", "caveats": ["By our own rule, a cell is partly crystallised if its cations' strongest Bragg peak is over half a perfect crystal's. Glassy ones have 0.15 to 0.4 of it, and some lie between.", "The hybrid's gaps of these glasses can miss those of real films by about 2 eV either way. Silica's is 9.9 eV against a measured 8.9 (Afanas'ev and Stesmans, 2000), and MgO's barriers on GaN are 2.3 eV for holes and 0.1 for electrons, against a measured 1.2 and 2.8 (Supardan and colleagues, 2019)."], "caution": "Some of these results are doubtful; see the notes after them.", "quench_ps": 13.8, "partly_crystallised": false, "strongest_bragg_peak_of_the_cations": 0.436, "barriers_ev": {"electrons": 0.038, "holes": 2.432}, "r2scan_gap_at_one_k_point_ev": 2.039, "largest_force_left_ev_angstrom": 0.098, "structure_from_learned_potential": {"lattice_angstrom": [[9.228, 5.328, 0.0], [-9.228, 5.328, 0.0], [0.0, 0.0, 45.108]], "sites_fractional": [["Si", 0.0021, 0.5057, 0.6064], ["Si", 0.1727, 0.8366, 0.609], ["Si", 0.002, 0.0045, 0.6082], ["Si", 0.1762, 0.3338, 0.6068], ["Si", 0.3307, 0.6604, 0.6063], ["Si", 0.3385, 0.1692, 0.6083], ["Si", 0.5045, 0.5042, 0.6066], ["Si", 0.6695, 0.8426, 0.607], ["Si", 0.5035, 0.0036, 0.6071], ["Si", 0.671, 0.3385, 0.6081], ["Si", 0.8358, 0.6711, 0.6083], ["Si", 0.8431, 0.1776, 0.6078], ["C", 0.1687, 0.6702, 0.5933], ["C", 0.3364, 0.0028, 0.5939], ["C", 0.1704, 0.166, 0.5936], ["C", 0.338, 0.5, 0.5923], ["C", 0.4988, 0.8335, 0.5937], ["C", 0.5038, 0.3362, 0.5938], ["C", 0.6707, 0.6732, 0.5941], ["C", 0.8374, 0.0068, 0.5935], ["C", 0.6717, 0.1716, 0.5942], ["C", 0.8347, 0.5044, 0.5935], ["C", 0.0037, 0.8364, 0.5951], ["C", 0.0096, 0.341, 0.5936], ["Si", 0.1669, 0.6676, 0.5516], ["Si", 0.3334, 0.0004, 0.552], ["Si", 0.1672, 0.1662, 0.5518], ["Si", 0.3339, 0.4997, 0.5511], ["Si", 0.4996, 0.8333, 0.5517], ["Si", 0.5004, 0.3334, 0.5519], ["Si", 0.6675, 0.6679, 0.5519], ["Si", 0.8341, 0.0013, 0.5518], ["Si", 0.6675, 0.1676, 0.552], ["Si", 0.8332, 0.5007, 0.5517], ["Si", 0.0007, 0.8338, 0.5524], ["Si", 0.0018, 0.3346, 0.5517], ["C", 0.1667, 0.5, 0.5379], ["C", 0.3333, 0.8333, 0.5379], ["C", 0.1667, 1.0, 0.5379], ["C", 0.3333, 0.3333, 0.5379], ["C", 0.5, 0.6667, 0.5379], ["C", 0.5, 0.1667, 0.5379], ["C", 0.6667, 0.5, 0.5379], ["C", 0.8333, 0.8333, 0.5379], ["C", 0.6667, 1.0, 0.5379], ["C", 0.8333, 0.3333, 0.5379], ["C", 0.0, 0.6667, 0.5379], ["C", 0.0, 0.1667, 0.5379], ["Si", 0.1667, 0.5, 0.4959], ["Si", 0.3333, 0.8333, 0.4959], ["Si", 0.1667, 1.0, 0.4959], ["Si", 0.3333, 0.3333, 0.4959], ["Si", 0.5, 0.6667, 0.4959], ["Si", 0.5, 0.1667, 0.4959], ["Si", 0.6667, 0.5, 0.4959], ["Si", 0.8333, 0.8333, 0.4959], ["Si", 0.6667, 1.0, 0.4959], ["Si", 0.8333, 0.3333, 0.4959], ["Si", 0.0, 0.6667, 0.4959], ["Si", 0.0, 0.1667, 0.4959], ["C", 0.1667, 0.6667, 0.4819], ["C", 0.3333, 0.0, 0.4819], ["C", 0.1667, 0.1667, 0.4819], ["C", 0.3333, 0.5, 0.4819], ["C", 0.5, 0.8333, 0.4819], ["C", 0.5, 0.3333, 0.4819], ["C", 0.6667, 0.6667, 0.4819], ["C", 0.8333, 0.0, 0.4819], ["C", 0.6667, 0.1667, 0.4819], ["C", 0.8333, 0.5, 0.4819], ["C", 0.0, 0.8333, 0.4819], ["C", 0.0, 0.3333, 0.4819], ["Si", 0.1667, 0.6667, 0.4401], ["Si", 0.3333, 0.0, 0.4401], ["Si", 0.1667, 0.1667, 0.4401], ["Si", 0.3333, 0.5, 0.4401], ["Si", 0.5, 0.8333, 0.4401], ["Si", 0.5, 0.3333, 0.4401], ["Si", 0.6667, 0.6667, 0.4401], ["Si", 0.8333, 0.0, 0.4401], ["Si", 0.6667, 0.1667, 0.4401], ["Si", 0.8333, 0.5, 0.4401], ["Si", 0.0, 0.8333, 0.4401], ["Si", 0.0, 0.3333, 0.4401], ["C", 1.0, 0.5, 0.4262], ["C", 0.1667, 0.8333, 0.4262], ["C", 0.0, 0.0, 0.4262], ["C", 0.1667, 0.3333, 0.4262], ["C", 0.3333, 0.6667, 0.4262], ["C", 0.3333, 0.1667, 0.4262], ["C", 0.5, 0.5, 0.4262], ["C", 0.6667, 0.8333, 0.4262], ["C", 0.5, 1.0, 0.4262], ["C", 0.6667, 0.3333, 0.4262], ["C", 0.8333, 0.6667, 0.4262], ["C", 0.8333, 0.1667, 0.4262], ["Si", 1.0, 0.5, 0.3843], ["Si", 0.1667, 0.8333, 0.3843], ["Si", 0.0, 0.0, 0.3843], ["Si", 0.1667, 0.3333, 0.3843], ["Si", 0.3333, 0.6667, 0.3843], ["Si", 0.3333, 0.1667, 0.3843], ["Si", 0.5, 0.5, 0.3843], ["Si", 0.6667, 0.8333, 0.3843], ["Si", 0.5, 1.0, 0.3843], ["Si", 0.6667, 0.3333, 0.3843], ["Si", 0.8333, 0.6667, 0.3843], ["Si", 0.8333, 0.1667, 0.3843], ["C", 0.1667, 0.6667, 0.3703], ["C", 0.3333, 0.0, 0.3703], ["C", 0.1667, 0.1667, 0.3703], ["C", 0.3333, 0.5, 0.3703], ["C", 0.5, 0.8333, 0.3703], ["C", 0.5, 0.3333, 0.3703], ["C", 0.6667, 0.6667, 0.3703], ["C", 0.8333, 0.0, 0.3703], ["C", 0.6667, 0.1667, 0.3703], ["C", 0.8333, 0.5, 0.3703], ["C", 0.0, 0.8333, 0.3703], ["C", 0.0, 0.3333, 0.3703], ["H", 0.1667, 0.6667, 0.3465], ["H", 0.3333, 0.0, 0.3465], ["H", 0.1667, 0.1667, 0.3465], ["H", 0.3333, 0.5, 0.3465], ["H", 0.5, 0.8333, 0.3465], ["H", 0.5, 0.3333, 0.3465], ["H", 0.6667, 0.6667, 0.3465], ["H", 0.8333, 0.0, 0.3465], ["H", 0.6667, 0.1667, 0.3465], ["H", 0.8333, 0.5, 0.3465], ["H", 0.0, 0.8333, 0.3465], ["H", 0.0, 0.3333, 0.3465], ["Si", 0.9904, 0.4965, 0.0007], ["Si", 0.1696, 0.8323, 0.9994], ["Si", 0.9986, 0.0039, 0.9984], ["Si", 0.1611, 0.3362, 0.9992], ["Si", 0.3323, 0.6673, 0.9997], ["Si", 0.3299, 0.1666, 0.0006], ["Si", 0.4993, 0.5038, 0.9991], ["Si", 0.6707, 0.8376, 0.9992], ["Si", 0.5005, 0.9968, 0.999], ["Si", 0.66, 0.327, 0.9995], ["Si", 0.8312, 0.6663, 0.9982], ["Si", 0.832, 0.1672, 0.9996], ["C", 0.1632, 0.6634, 0.0136], ["C", 0.334, 0.0005, 0.0136], ["C", 0.1638, 0.169, 0.0131], ["C", 0.3312, 0.4999, 0.0133], ["C", 0.5001, 0.8319, 0.0136], ["C", 0.4975, 0.3347, 0.0133], ["C", 0.6671, 0.668, 0.013], ["C", 0.8345, 0.0024, 0.0138], ["C", 0.6649, 0.1648, 0.0137], ["C", 0.8259, 0.4984, 0.0135], ["C", 0.9997, 0.8347, 0.0119], ["C", 0.9966, 0.3338, 0.0142], ["Si", 0.1662, 0.6661, 0.0556], ["Si", 0.3336, 0.0, 0.0555], ["Si", 0.1658, 0.1669, 0.0555], ["Si", 0.333, 0.4999, 0.0555], ["Si", 0.5001, 0.8331, 0.0555], ["Si", 0.4998, 0.3339, 0.0556], ["Si", 0.6669, 0.6668, 0.0553], ["Si", 0.8337, 0.0004, 0.0556], ["Si", 0.6664, 0.1662, 0.0556], ["Si", 0.8317, 0.4998, 0.0556], ["Si", 0.9997, 0.8337, 0.0549], ["Si", 0.9996, 0.3333, 0.0559], ["C", 0.1667, 0.5, 0.0697], ["C", 0.3333, 0.8333, 0.0697], ["C", 0.1667, 1.0, 0.0697], ["C", 0.3333, 0.3333, 0.0697], ["C", 0.5, 0.6667, 0.0697], ["C", 0.5, 0.1667, 0.0697], ["C", 0.6667, 0.5, 0.0697], ["C", 0.8333, 0.8333, 0.0697], ["C", 0.6667, 1.0, 0.0697], ["C", 0.8333, 0.3333, 0.0697], ["C", 0.0, 0.6667, 0.0697], ["C", 0.0, 0.1667, 0.0697], ["Si", 0.1667, 0.5, 0.1116], ["Si", 0.3333, 0.8333, 0.1116], ["Si", 0.1667, 1.0, 0.1116], ["Si", 0.3333, 0.3333, 0.1116], ["Si", 0.5, 0.6667, 0.1116], ["Si", 0.5, 0.1667, 0.1116], ["Si", 0.6667, 0.5, 0.1116], ["Si", 0.8333, 0.8333, 0.1116], ["Si", 0.6667, 1.0, 0.1116], ["Si", 0.8333, 0.3333, 0.1116], ["Si", 0.0, 0.6667, 0.1116], ["Si", 0.0, 0.1667, 0.1116], ["C", 0.1667, 0.6667, 0.1256], ["C", 0.3333, 0.0, 0.1256], ["C", 0.1667, 0.1667, 0.1256], ["C", 0.3333, 0.5, 0.1256], ["C", 0.5, 0.8333, 0.1256], ["C", 0.5, 0.3333, 0.1256], ["C", 0.6667, 0.6667, 0.1256], ["C", 0.8333, 0.0, 0.1256], ["C", 0.6667, 0.1667, 0.1256], ["C", 0.8333, 0.5, 0.1256], ["C", 0.0, 0.8333, 0.1256], ["C", 0.0, 0.3333, 0.1256], ["Si", 0.1667, 0.6667, 0.1675], ["Si", 0.3333, 0.0, 0.1675], ["Si", 0.1667, 0.1667, 0.1675], ["Si", 0.3333, 0.5, 0.1675], ["Si", 0.5, 0.8333, 0.1675], ["Si", 0.5, 0.3333, 0.1675], ["Si", 0.6667, 0.6667, 0.1675], ["Si", 0.8333, 0.0, 0.1675], ["Si", 0.6667, 0.1667, 0.1675], ["Si", 0.8333, 0.5, 0.1675], ["Si", 0.0, 0.8333, 0.1675], ["Si", 0.0, 0.3333, 0.1675], ["C", 1.0, 0.5, 0.1813], ["C", 0.1667, 0.8333, 0.1813], ["C", 0.0, 0.0, 0.1813], ["C", 0.1667, 0.3333, 0.1813], ["C", 0.3333, 0.6667, 0.1813], ["C", 0.3333, 0.1667, 0.1813], ["C", 0.5, 0.5, 0.1813], ["C", 0.6667, 0.8333, 0.1813], ["C", 0.5, 1.0, 0.1813], ["C", 0.6667, 0.3333, 0.1813], ["C", 0.8333, 0.6667, 0.1813], ["C", 0.8333, 0.1667, 0.1813], ["Si", 1.0, 0.5, 0.2233], ["Si", 0.1667, 0.8333, 0.2233], ["Si", 0.0, 0.0, 0.2233], ["Si", 0.1667, 0.3333, 0.2233], ["Si", 0.3333, 0.6667, 0.2233], ["Si", 0.3333, 0.1667, 0.2233], ["Si", 0.5, 0.5, 0.2233], ["Si", 0.6667, 0.8333, 0.2233], ["Si", 0.5, 1.0, 0.2233], ["Si", 0.6667, 0.3333, 0.2233], ["Si", 0.8333, 0.6667, 0.2233], ["Si", 0.8333, 0.1667, 0.2233], ["C", 0.1667, 0.6667, 0.2373], ["C", 0.3333, 0.0, 0.2373], ["C", 0.1667, 0.1667, 0.2373], ["C", 0.3333, 0.5, 0.2373], ["C", 0.5, 0.8333, 0.2373], ["C", 0.5, 0.3333, 0.2373], ["C", 0.6667, 0.6667, 0.2373], ["C", 0.8333, 0.0, 0.2373], ["C", 0.6667, 0.1667, 0.2373], ["C", 0.8333, 0.5, 0.2373], ["C", 0.0, 0.8333, 0.2373], ["C", 0.0, 0.3333, 0.2373], ["H", 0.1667, 0.6667, 0.261], ["H", 0.3333, 0.0, 0.261], ["H", 0.1667, 0.1667, 0.261], ["H", 0.3333, 0.5, 0.261], ["H", 0.5, 0.8333, 0.261], ["H", 0.5, 0.3333, 0.261], ["H", 0.6667, 0.6667, 0.261], ["H", 0.8333, 0.0, 0.261], ["H", 0.6667, 0.1667, 0.261], ["H", 0.8333, 0.5, 0.261], ["H", 0.0, 0.8333, 0.261], ["H", 0.0, 0.3333, 0.261], ["O", 0.9583, 0.6909, 0.7015], ["Y", 0.9614, 0.6281, 0.8614], ["Y", 0.821, 0.2492, 0.8729], ["O", 0.6467, 0.3109, 0.9629], ["O", 0.2702, 0.2438, 0.8537], ["O", 0.6702, 0.8581, 0.6431], ["Y", 0.8492, 0.0348, 0.7981], ["O", 0.9133, 0.4172, 0.7612], ["O", 0.979, 0.3339, 0.9081], ["Zr", 0.9344, 0.1308, 0.9297], ["O", 0.5346, 0.5144, 0.7027], ["O", 0.8314, 0.6684, 0.6456], ["O", 0.6785, 0.3496, 0.6448], ["O", 0.2742, 0.0865, 0.7892], ["Y", 0.317, 0.3031, 0.8063], ["O", 0.1514, 0.3424, 0.9624], ["O", 0.8469, 0.8631, 0.6969], ["Zr", 0.8497, 0.5118, 0.6743], ["Y", 0.1314, 0.8562, 0.8035], ["O", 0.1091, 0.0384, 0.722], ["Y", 0.3756, 0.8088, 0.6723], ["O", 0.3827, 0.9488, 0.7091], ["Y", 0.7626, 0.8745, 0.8693], ["O", 0.927, 0.6268, 0.8104], ["O", 0.9592, 0.217, 0.7104], ["O", 0.7868, 0.6783, 0.8532], ["O", 0.7019, 0.3684, 0.7038], ["O", 0.7217, 0.6143, 0.7602], ["Y", 0.5387, 0.1663, 0.6783], ["Zr", 0.3706, 0.3481, 0.6739], ["O", 0.6624, 0.8048, 0.8187], ["O", 0.0073, 0.4347, 0.8496], ["O", 0.5433, 0.7975, 0.7021], ["O", 0.5571, 0.4735, 0.8186], ["O", 0.3694, 0.3634, 0.757], ["O", 0.1045, 0.882, 0.8509], ["O", 0.0638, 0.2339, 0.7889], ["O", 0.3314, 0.6658, 0.963], ["O", 0.3522, 0.1789, 0.6449], ["O", 0.7636, 0.0479, 0.9016], ["Y", 0.3055, 0.055, 0.7425], ["Y", 0.1775, 0.3871, 0.8706], ["O", 0.3281, 0.1718, 0.964], ["Y", 0.1399, 0.5482, 0.9342], ["O", 0.7588, 0.0697, 0.7556], ["Y", 0.4561, 0.1213, 0.9353], ["Y", 0.8353, 0.0478, 0.6771], ["O", 0.1989, 0.3294, 0.6429], ["O", 0.5968, 0.6802, 0.8914], ["O", 0.5699, 0.1657, 0.7456], ["O", 0.3039, 0.5195, 0.9075], ["Y", 0.3939, 0.5872, 0.7302], ["O", 0.2529, 0.0033, 0.9088], ["Y", 0.5204, 0.7014, 0.935], ["Y", 0.0891, 0.6136, 0.7354], ["O", 0.4961, 0.5144, 0.9622], ["Y", 0.6568, 0.698, 0.6744], ["O", 0.8406, 0.1685, 0.9635], ["Y", 0.0311, 0.8443, 0.9357], ["Y", 0.072, 0.4663, 0.8014], ["O", 0.4, 0.2242, 0.7034], ["Y", 0.1125, 0.4328, 0.6728], ["Zr", 0.8103, 0.269, 0.7301], ["Y", 0.9157, 0.8141, 0.741], ["O", 0.683, 0.8444, 0.9633], ["O", 0.1234, 0.8205, 0.7533], ["O", 0.4796, 0.7814, 0.7614], ["O", 0.9658, 0.4847, 0.9645], ["O", 0.5013, 0.0044, 0.6432], ["O", 0.2413, 0.6297, 0.7015], ["O", 0.1344, 0.2086, 0.9045], ["Y", 0.5836, 0.4815, 0.8704], ["O", 0.9553, 0.9362, 0.8974], ["O", 0.9928, 0.5109, 0.6429], ["Zr", 0.1595, 0.0525, 0.8778], ["O", 0.1828, 0.8386, 0.6455], ["O", 0.8433, 0.0973, 0.8429], ["O", 0.9561, 0.4445, 0.7011], ["O", 0.3086, 0.6307, 0.6418], ["Zr", 0.7521, 0.6581, 0.8069], ["Y", 0.7944, 0.476, 0.9329], ["O", 0.6781, 0.0924, 0.6985], ["O", 0.5021, 0.9921, 0.963], ["O", 0.759, 0.4246, 0.8805], ["O", 0.9988, 0.0122, 0.9612], ["O", 0.2043, 0.512, 0.7586], ["O", 0.2483, 0.3832, 0.7014], ["O", 0.8665, 0.2009, 0.6433], ["O", 0.2309, 0.7159, 0.8076], ["O", 0.8351, 0.6635, 0.9609], ["Y", 0.1297, 0.2492, 0.7419], ["O", 0.0102, 0.645, 0.9107], ["Zr", 0.5602, 0.9565, 0.7347], ["Y", 0.4227, 0.7006, 0.8068], ["Y", 0.0653, 0.9058, 0.6775], ["O", 0.5071, 0.507, 0.6432], ["O", 0.918, 0.8746, 0.7884], ["O", 0.2784, 0.4843, 0.8245], ["Y", 0.3223, 0.3375, 0.9345], ["Y", 0.5773, 0.3994, 0.7402], ["O", 0.5002, 0.3301, 0.9096], ["O", 0.9981, 0.008, 0.6446], ["O", 0.1792, 0.8272, 0.9636]]}, "structure_after_r2scan": {"lattice_angstrom": [[9.228, 5.328, 0.0], [-9.228, 5.328, 0.0], [0.0, 0.0, 45.108]], "sites_fractional": [["Si", 0.0016, 0.5039, 0.6067], ["Si", 0.1714, 0.8349, 0.6091], ["Si", 0.0009, 0.0026, 0.6083], ["Si", 0.1749, 0.3315, 0.6068], ["Si", 0.3298, 0.6579, 0.6066], ["Si", 0.3375, 0.1672, 0.608], ["Si", 0.5028, 0.5013, 0.6066], ["Si", 0.6685, 0.8405, 0.607], ["Si", 0.5019, 0.0004, 0.6073], ["Si", 0.6696, 0.336, 0.6079], ["Si", 0.835, 0.669, 0.6085], ["Si", 0.8418, 0.1757, 0.608], ["C", 0.1681, 0.6687, 0.5936], ["C", 0.3354, 0.0009, 0.594], ["C", 0.1692, 0.164, 0.5936], ["C", 0.3369, 0.4981, 0.5924], ["C", 0.4979, 0.8312, 0.5938], ["C", 0.5029, 0.3344, 0.5938], ["C", 0.6698, 0.6709, 0.5945], ["C", 0.8366, 0.0053, 0.5937], ["C", 0.6702, 0.169, 0.5944], ["C", 0.8342, 0.5026, 0.5938], ["C", 0.0026, 0.8348, 0.5953], ["C", 0.0084, 0.3392, 0.5938], ["Si", 0.1668, 0.6673, 0.5517], ["Si", 0.3332, 1.0, 0.552], ["Si", 0.167, 0.1658, 0.5518], ["Si", 0.3338, 0.4994, 0.5512], ["Si", 0.4992, 0.8327, 0.5518], ["Si", 0.5003, 0.3331, 0.5518], ["Si", 0.6674, 0.6674, 0.552], ["Si", 0.834, 0.0011, 0.5519], ["Si", 0.6672, 0.167, 0.5521], ["Si", 0.8332, 0.5005, 0.5518], ["Si", 0.0005, 0.8335, 0.5524], ["Si", 0.0018, 0.3344, 0.5518], ["C", 0.1667, 0.5, 0.5379], ["C", 0.3333, 0.8333, 0.5379], ["C", 0.1667, 1.0, 0.5379], ["C", 0.3333, 0.3333, 0.5379], ["C", 0.5, 0.6667, 0.5379], ["C", 0.5, 0.1667, 0.5379], ["C", 0.6667, 0.5, 0.5379], ["C", 0.8333, 0.8333, 0.5379], ["C", 0.6667, 1.0, 0.5379], ["C", 0.8333, 0.3333, 0.5379], ["C", 0.0, 0.6667, 0.5379], ["C", 0.0, 0.1667, 0.5379], ["Si", 0.1667, 0.5, 0.4959], ["Si", 0.3333, 0.8333, 0.4959], ["Si", 0.1667, 1.0, 0.4959], ["Si", 0.3333, 0.3333, 0.4959], ["Si", 0.5, 0.6667, 0.4959], ["Si", 0.5, 0.1667, 0.4959], ["Si", 0.6667, 0.5, 0.4959], ["Si", 0.8333, 0.8333, 0.4959], ["Si", 0.6667, 1.0, 0.4959], ["Si", 0.8333, 0.3333, 0.4959], ["Si", 0.0, 0.6667, 0.4959], ["Si", 0.0, 0.1667, 0.4959], ["C", 0.1667, 0.6667, 0.4819], ["C", 0.3333, 0.0, 0.4819], ["C", 0.1667, 0.1667, 0.4819], ["C", 0.3333, 0.5, 0.4819], ["C", 0.5, 0.8333, 0.4819], ["C", 0.5, 0.3333, 0.4819], ["C", 0.6667, 0.6667, 0.4819], ["C", 0.8333, 0.0, 0.4819], ["C", 0.6667, 0.1667, 0.4819], ["C", 0.8333, 0.5, 0.4819], ["C", 0.0, 0.8333, 0.4819], ["C", 0.0, 0.3333, 0.4819], ["Si", 0.1667, 0.6667, 0.4401], ["Si", 0.3333, 0.0, 0.4401], ["Si", 0.1667, 0.1667, 0.4401], ["Si", 0.3333, 0.5, 0.4401], ["Si", 0.5, 0.8333, 0.4401], ["Si", 0.5, 0.3333, 0.4401], ["Si", 0.6667, 0.6667, 0.4401], ["Si", 0.8333, 0.0, 0.4401], ["Si", 0.6667, 0.1667, 0.4401], ["Si", 0.8333, 0.5, 0.4401], ["Si", 0.0, 0.8333, 0.4401], ["Si", 0.0, 0.3333, 0.4401], ["C", 1.0, 0.5, 0.4262], ["C", 0.1667, 0.8333, 0.4262], ["C", 0.0, 0.0, 0.4262], ["C", 0.1667, 0.3333, 0.4262], ["C", 0.3333, 0.6667, 0.4262], ["C", 0.3333, 0.1667, 0.4262], ["C", 0.5, 0.5, 0.4262], ["C", 0.6667, 0.8333, 0.4262], ["C", 0.5, 1.0, 0.4262], ["C", 0.6667, 0.3333, 0.4262], ["C", 0.8333, 0.6667, 0.4262], ["C", 0.8333, 0.1667, 0.4262], ["Si", 1.0, 0.5, 0.3843], ["Si", 0.1667, 0.8333, 0.3843], ["Si", 0.0, 0.0, 0.3843], ["Si", 0.1667, 0.3333, 0.3843], ["Si", 0.3333, 0.6667, 0.3843], ["Si", 0.3333, 0.1667, 0.3843], ["Si", 0.5, 0.5, 0.3843], ["Si", 0.6667, 0.8333, 0.3843], ["Si", 0.5, 1.0, 0.3843], ["Si", 0.6667, 0.3333, 0.3843], ["Si", 0.8333, 0.6667, 0.3843], ["Si", 0.8333, 0.1667, 0.3843], ["C", 0.1667, 0.6667, 0.3703], ["C", 0.3333, 0.0, 0.3703], ["C", 0.1667, 0.1667, 0.3703], ["C", 0.3333, 0.5, 0.3703], ["C", 0.5, 0.8333, 0.3703], ["C", 0.5, 0.3333, 0.3703], ["C", 0.6667, 0.6667, 0.3703], ["C", 0.8333, 0.0, 0.3703], ["C", 0.6667, 0.1667, 0.3703], ["C", 0.8333, 0.5, 0.3703], ["C", 0.0, 0.8333, 0.3703], ["C", 0.0, 0.3333, 0.3703], ["H", 0.1667, 0.6667, 0.3465], ["H", 0.3333, 0.0, 0.3465], ["H", 0.1667, 0.1667, 0.3465], ["H", 0.3333, 0.5, 0.3465], ["H", 0.5, 0.8333, 0.3465], ["H", 0.5, 0.3333, 0.3465], ["H", 0.6667, 0.6667, 0.3465], ["H", 0.8333, 0.0, 0.3465], ["H", 0.6667, 0.1667, 0.3465], ["H", 0.8333, 0.5, 0.3465], ["H", 0.0, 0.8333, 0.3465], ["H", 0.0, 0.3333, 0.3465], ["Si", 0.9888, 0.4941, 0.0009], ["Si", 0.1686, 0.8316, 1.0], ["Si", 0.9969, 0.0003, 0.9988], ["Si", 0.1603, 0.3338, 0.9996], ["Si", 0.3295, 0.6644, 0.9997], ["Si", 0.329, 0.1648, 0.0011], ["Si", 0.4974, 0.5013, 0.9995], ["Si", 0.6682, 0.8345, 0.9996], ["Si", 0.4992, 0.9951, 0.9996], ["Si", 0.6592, 0.3251, 0.0003], ["Si", 0.8295, 0.6635, 0.9988], ["Si", 0.8312, 0.1645, 0.9998], ["C", 0.1617, 0.662, 0.0136], ["C", 0.3332, 0.9995, 0.014], ["C", 0.1625, 0.1664, 0.0133], ["C", 0.3298, 0.4982, 0.0136], ["C", 0.4978, 0.8294, 0.0136], ["C", 0.4965, 0.333, 0.0136], ["C", 0.6655, 0.6658, 0.0133], ["C", 0.8327, 0.9996, 0.014], ["C", 0.6646, 0.1629, 0.0139], ["C", 0.8251, 0.4965, 0.0139], ["C", 0.9983, 0.8323, 0.0123], ["C", 0.9956, 0.3318, 0.0143], ["Si", 0.1659, 0.6656, 0.0556], ["Si", 0.3335, 0.9999, 0.0557], ["Si", 0.1655, 0.1665, 0.0555], ["Si", 0.3327, 0.4996, 0.0555], ["Si", 0.4996, 0.8325, 0.0555], ["Si", 0.4996, 0.3336, 0.0556], ["Si", 0.6665, 0.6664, 0.0554], ["Si", 0.8333, 0.9999, 0.0556], ["Si", 0.6665, 0.1658, 0.0556], ["Si", 0.8315, 0.4994, 0.0557], ["Si", 0.9994, 0.8332, 0.0551], ["Si", 0.9993, 0.3329, 0.0558], ["C", 0.1667, 0.5, 0.0697], ["C", 0.3333, 0.8333, 0.0697], ["C", 0.1667, 1.0, 0.0697], ["C", 0.3333, 0.3333, 0.0697], ["C", 0.5, 0.6667, 0.0697], ["C", 0.5, 0.1667, 0.0697], ["C", 0.6667, 0.5, 0.0697], ["C", 0.8333, 0.8333, 0.0697], ["C", 0.6667, 1.0, 0.0697], ["C", 0.8333, 0.3333, 0.0697], ["C", 0.0, 0.6667, 0.0697], ["C", 0.0, 0.1667, 0.0697], ["Si", 0.1667, 0.5, 0.1116], ["Si", 0.3333, 0.8333, 0.1116], ["Si", 0.1667, 1.0, 0.1116], ["Si", 0.3333, 0.3333, 0.1116], ["Si", 0.5, 0.6667, 0.1116], ["Si", 0.5, 0.1667, 0.1116], ["Si", 0.6667, 0.5, 0.1116], ["Si", 0.8333, 0.8333, 0.1116], ["Si", 0.6667, 1.0, 0.1116], ["Si", 0.8333, 0.3333, 0.1116], ["Si", 0.0, 0.6667, 0.1116], ["Si", 0.0, 0.1667, 0.1116], ["C", 0.1667, 0.6667, 0.1256], ["C", 0.3333, 0.0, 0.1256], ["C", 0.1667, 0.1667, 0.1256], ["C", 0.3333, 0.5, 0.1256], ["C", 0.5, 0.8333, 0.1256], ["C", 0.5, 0.3333, 0.1256], ["C", 0.6667, 0.6667, 0.1256], ["C", 0.8333, 0.0, 0.1256], ["C", 0.6667, 0.1667, 0.1256], ["C", 0.8333, 0.5, 0.1256], ["C", 0.0, 0.8333, 0.1256], ["C", 0.0, 0.3333, 0.1256], ["Si", 0.1667, 0.6667, 0.1675], ["Si", 0.3333, 0.0, 0.1675], ["Si", 0.1667, 0.1667, 0.1675], ["Si", 0.3333, 0.5, 0.1675], ["Si", 0.5, 0.8333, 0.1675], ["Si", 0.5, 0.3333, 0.1675], ["Si", 0.6667, 0.6667, 0.1675], ["Si", 0.8333, 0.0, 0.1675], ["Si", 0.6667, 0.1667, 0.1675], ["Si", 0.8333, 0.5, 0.1675], ["Si", 0.0, 0.8333, 0.1675], ["Si", 0.0, 0.3333, 0.1675], ["C", 1.0, 0.5, 0.1813], ["C", 0.1667, 0.8333, 0.1813], ["C", 0.0, 0.0, 0.1813], ["C", 0.1667, 0.3333, 0.1813], ["C", 0.3333, 0.6667, 0.1813], ["C", 0.3333, 0.1667, 0.1813], ["C", 0.5, 0.5, 0.1813], ["C", 0.6667, 0.8333, 0.1813], ["C", 0.5, 1.0, 0.1813], ["C", 0.6667, 0.3333, 0.1813], ["C", 0.8333, 0.6667, 0.1813], ["C", 0.8333, 0.1667, 0.1813], ["Si", 1.0, 0.5, 0.2233], ["Si", 0.1667, 0.8333, 0.2233], ["Si", 0.0, 0.0, 0.2233], ["Si", 0.1667, 0.3333, 0.2233], ["Si", 0.3333, 0.6667, 0.2233], ["Si", 0.3333, 0.1667, 0.2233], ["Si", 0.5, 0.5, 0.2233], ["Si", 0.6667, 0.8333, 0.2233], ["Si", 0.5, 1.0, 0.2233], ["Si", 0.6667, 0.3333, 0.2233], ["Si", 0.8333, 0.6667, 0.2233], ["Si", 0.8333, 0.1667, 0.2233], ["C", 0.1667, 0.6667, 0.2373], ["C", 0.3333, 0.0, 0.2373], ["C", 0.1667, 0.1667, 0.2373], ["C", 0.3333, 0.5, 0.2373], ["C", 0.5, 0.8333, 0.2373], ["C", 0.5, 0.3333, 0.2373], ["C", 0.6667, 0.6667, 0.2373], ["C", 0.8333, 0.0, 0.2373], ["C", 0.6667, 0.1667, 0.2373], ["C", 0.8333, 0.5, 0.2373], ["C", 0.0, 0.8333, 0.2373], ["C", 0.0, 0.3333, 0.2373], ["H", 0.1667, 0.6667, 0.261], ["H", 0.3333, 0.0, 0.261], ["H", 0.1667, 0.1667, 0.261], ["H", 0.3333, 0.5, 0.261], ["H", 0.5, 0.8333, 0.261], ["H", 0.5, 0.3333, 0.261], ["H", 0.6667, 0.6667, 0.261], ["H", 0.8333, 0.0, 0.261], ["H", 0.6667, 0.1667, 0.261], ["H", 0.8333, 0.5, 0.261], ["H", 0.0, 0.8333, 0.261], ["H", 0.0, 0.3333, 0.261], ["O", 0.9513, 0.6817, 0.7023], ["Y", 0.9549, 0.6098, 0.8613], ["Y", 0.8135, 0.232, 0.8732], ["O", 0.6447, 0.3076, 0.9638], ["O", 0.2677, 0.2284, 0.8545], ["O", 0.6702, 0.8555, 0.6432], ["Y", 0.8391, 0.0168, 0.7977], ["O", 0.9126, 0.4013, 0.7611], ["O", 0.9735, 0.3158, 0.908], ["Zr", 0.9261, 0.1138, 0.9301], ["O", 0.5273, 0.5086, 0.7028], ["O", 0.8313, 0.6664, 0.6461], ["O", 0.676, 0.3453, 0.6447], ["O", 0.274, 0.066, 0.7912], ["Y", 0.3111, 0.2822, 0.8065], ["O", 0.1518, 0.339, 0.9629], ["O", 0.8385, 0.855, 0.6973], ["Zr", 0.845, 0.5049, 0.6738], ["Y", 0.1233, 0.8375, 0.8038], ["O", 0.0999, 0.0264, 0.7232], ["Y", 0.3624, 0.8022, 0.6719], ["O", 0.3769, 0.9426, 0.7098], ["Y", 0.7562, 0.8569, 0.8693], ["O", 0.9171, 0.6076, 0.8108], ["O", 0.9555, 0.2105, 0.7094], ["O", 0.7805, 0.6626, 0.8535], ["O", 0.6963, 0.3609, 0.7036], ["O", 0.7118, 0.6014, 0.7604], ["Y", 0.5337, 0.1608, 0.6772], ["Zr", 0.3652, 0.3413, 0.6733], ["O", 0.6504, 0.7836, 0.8185], ["O", 0.0005, 0.4162, 0.8498], ["O", 0.5339, 0.7893, 0.7013], ["O", 0.5511, 0.4552, 0.8187], ["O", 0.3555, 0.3277, 0.7572], ["O", 0.0974, 0.8638, 0.8515], ["O", 0.0566, 0.216, 0.7893], ["O", 0.3252, 0.6585, 0.9628], ["O", 0.3505, 0.1748, 0.6448], ["O", 0.7538, 0.0303, 0.902], ["Y", 0.2998, 0.0487, 0.7432], ["Y", 0.17, 0.369, 0.8707], ["O", 0.3273, 0.169, 0.9644], ["Y", 0.1317, 0.5308, 0.9343], ["O", 0.7551, 0.0587, 0.7547], ["Y", 0.4544, 0.1168, 0.936], ["Y", 0.8292, 0.0406, 0.6761], ["O", 0.1962, 0.3247, 0.643], ["O", 0.5959, 0.6651, 0.8929], ["O", 0.5678, 0.159, 0.7461], ["O", 0.2974, 0.5068, 0.9069], ["Y", 0.3882, 0.5832, 0.7285], ["O", 0.2536, 0.9952, 0.9085], ["Y", 0.5166, 0.6964, 0.9354], ["Y", 0.0817, 0.6018, 0.7358], ["O", 0.4924, 0.5104, 0.9627], ["Y", 0.65, 0.6916, 0.6736], ["O", 0.8402, 0.162, 0.9636], ["Y", 0.0277, 0.8336, 0.936], ["Y", 0.0655, 0.4471, 0.8018], ["O", 0.395, 0.2171, 0.703], ["Y", 0.1038, 0.4208, 0.6727], ["Zr", 0.8034, 0.259, 0.7292], ["Y", 0.908, 0.8029, 0.7411], ["O", 0.6785, 0.8383, 0.9637], ["O", 0.1158, 0.8079, 0.754], ["O", 0.4738, 0.7752, 0.7606], ["O", 0.9621, 0.4804, 0.9648], ["O", 0.4974, 0.997, 0.6435], ["O", 0.2325, 0.6207, 0.7018], ["O", 0.1303, 0.1936, 0.9052], ["Y", 0.5784, 0.467, 0.8705], ["O", 0.9488, 0.9227, 0.898], ["O", 0.9926, 0.5091, 0.6434], ["Zr", 0.153, 0.0368, 0.8781], ["O", 0.1785, 0.8354, 0.6459], ["O", 0.833, 0.078, 0.8428], ["O", 0.9492, 0.4366, 0.7012], ["O", 0.3082, 0.6268, 0.6423], ["Zr", 0.744, 0.6414, 0.807], ["Y", 0.785, 0.4691, 0.9332], ["O", 0.673, 0.0863, 0.6979], ["O", 0.5011, 0.9903, 0.9637], ["O", 0.7536, 0.4082, 0.8807], ["O", 0.9961, 0.0037, 0.9616], ["O", 0.208, 0.5052, 0.76], ["O", 0.243, 0.3749, 0.7017], ["O", 0.8649, 0.2001, 0.6437], ["O", 0.2217, 0.6967, 0.8098], ["O", 0.8328, 0.6582, 0.9615], ["Y", 0.1208, 0.2384, 0.7417], ["O", 0.0042, 0.6326, 0.9108], ["Zr", 0.5553, 0.9493, 0.7338], ["Y", 0.4105, 0.6781, 0.8048], ["Y", 0.0547, 0.8955, 0.6773], ["O", 0.5041, 0.5011, 0.6433], ["O", 0.9112, 0.8585, 0.7893], ["O", 0.2709, 0.4638, 0.8243], ["Y", 0.3193, 0.3318, 0.9347], ["Y", 0.569, 0.3882, 0.7393], ["O", 0.5046, 0.3299, 0.9113], ["O", 0.9954, 0.0046, 0.6449], ["O", 0.1797, 0.8304, 0.9642]]}, "definitions": "The barrier for holes is the channel's valence edge less the insulator's, and that for electrons is the insulator's conduction edge less the channel's. By our own rule, the glass's valence edge passes over one filled level for every 20 anions, which in oxides usually puts it 0.2 to 0.7 eV under the highest, and with nitrogen can put it further. Its conduction edge passes over up to as many empty levels that are spread over fewer than ten atoms.", "notes_on_the_results": {"caveats": ["Half or more of this design's stacks partly crystallised, so its mean barriers aren't those of a wholly amorphous insulator."]}, "run_times": ["r²SCAN and HSE06 on the channel's crystal (8 atoms): 8 s on 16 vCPUs (Intel Xeon).", "melt, quench and vibrations of the glass with PET-MAD, 6 runs (104 atoms): 812 to 2,100 s each on 4 vCPUs (AMD EPYC, Intel Xeon).", "r²SCAN relaxation of the glass in the DFT code, 6 runs (104 atoms): 89 to 534 s each on 16 vCPUs (AMD EPYC).", "levels of the glass in the DFT code, once with HSE06 and twice with dielectric-dependent PBE0, 6 runs (104 atoms): 220 to 393 s each on 16 vCPUs (AMD EPYC).", "melt and quench of the insulator on the channel with PET-MAD, 10 runs (271 atoms): 787 to 5,941 s each on 16 vCPUs (AMD EPYC, Intel Xeon).", "r²SCAN relaxation of the stack in the DFT code, 10 runs (367 atoms): 215 to 687 s each on 16 vCPUs (AMD EPYC, Intel Xeon)."]}